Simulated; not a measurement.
{"formula": "SrGa2O4", "space_group": "P2_1", "property": "point defect", "of": {"defect": "Sr on Ga's site", "site": ["Ga", "2a", 0.2694, 0.3449, 0.2024]}, "method": {"name": "HSE06 supercell at one k-point, with the atoms held where r²SCAN left them after a search in PBEsol, and corrected for its size", "program": "VASP 6.6.1, with our DFT code for the band gap and the permittivities, and pydefect 0.10.1 for the correction", "known_error": "This sort of defect wasn't checked systematically, but donors' levels deeper than 0.1 eV were 0.3 eV from measured ones on average, and anion vacancies' 0.5 eV; it binds localised holes less deeply than our study in r²SCAN, by up to 2 eV in the widest gaps."}, "notes": ["Only the nearest neighbours are listed, so longer bonds may be left out.", "The remaining notes are on the crystal's structure and ground state.", "The gap in r²SCAN is typically 20 to 30% too narrow, by our tests."], "caution": "Some of these results are doubtful; see the notes after them.", "values": {"host_band_gap_eV": 4.81, "stable_charges": [0, -1], "further_charges_may_be_stable": true, "transition_levels": [{"charges": "0/-1", "above_valence_band_eV": 1.52, "below_conduction_band_eV": 3.29}]}, "structure": {"cell": {"a": 5.316, "b": 8.984, "c": 8.496, "beta": 93.77}, "sites": [["Sr", "2a", 0.1964, 0, 0.0361], ["Sr", "2a", 0.2459, 0.008, 0.49], ["Ga", "2a", 0.1927, 0.6756, 0.3242], ["Ga", "2a", 0.2239, 0.6726, 0.7159], ["Ga", "2a", 0.2694, 0.3449, 0.2024], ["Ga", "2a", 0.2942, 0.333, 0.8094], ["O", "2a", 0.0627, 0.7931, 0.852], ["O", "2a", 0.0894, 0.4841, 0.7298], ["O", "2a", 0.0961, 0.7361, 0.5201], ["O", "2a", 0.1165, 0.1568, 0.7898], ["O", "2a", 0.3419, 0.4925, 0.3469], ["O", "2a", 0.3694, 0.4075, 0.0103], ["O", "2a", 0.3944, 0.8293, 0.2699], ["O", "2a", 0.4293, 0.1685, 0.2643]], "relaxed_in": "r²SCAN", "starting_structure": "a guess, made by putting other elements into another crystal's structure, and relaxing or resizing it with learned potentials"}, "ground_state": {"method": "r²SCAN", "program": "our DFT code", "energy_above_hull_meV_per_atom": 7, "magnetic_order": "none"}, "notes_on_the_results": {"notes": ["Charges from +1 to −1 were calculated, in a supercell of 56 atoms whose images lie 9.7 Å apart. There, at one mean-value k-point, away from Γ, VASP relaxed 13 defect structures with PBEsol, and then, with r²SCAN, the best at each charge that the defect held. A relaxation stops, often at its first step in the second functional, once it is predicted to gain under 4 meV more in the first or 8 meV in the second, and that gain is counted. One that runs out of steps may have up to 50 meV left. The size correction (after Kumagai and Oba) uses a static permittivity of 7.8 to 11.1 by axis. Of three sites it is on the one that is lowest at a charge of −1, by 0.17 and 0.26 eV in PBEsol. Its other charges were started only there, and on another site its levels may differ. Of the four sites that Ga has, only three were calculated.", "VASP then ran HSE06 on two of the defect's structures and on the perfect cell, with the atoms held. Those are the states that were stable in r²SCAN or might become so, and the hybrid hasn't tested any other charge. The valence-band top is the perfect cell's highest level, moved by r²SCAN's step from its k-point to the true top, and the gap of 4.8 eV is HSE06's by our DFT code.", "As the Fermi level rises through the gap, the defect's charge goes from 0 to −1. (0/−1) lies 1.52 eV above the valence-band top and 3.29 eV below the conduction-band bottom. No positive state was found to be stable in the gap (but no starting structure put a second hole into the first one's distortion).", "Counting from the valence-band top, the study from r²SCAN's energies, in the same gap, has (0/−1) at 2.08 eV. That study's energy at a charge of 0 isn't plain r²SCAN's, whose self-interaction tends to spread a carrier. The trapped hole's energy is taken from its orbital, as calculated in the same structure without that carrier.", "At a charge of −1, it has 4 O at 2.32 to 2.39 Å, where Ga had 4 O at 1.83 to 1.86 Å, and lies 0.4 Å off the site, and one O atom has moved 0.9 Å away from the defect's site. At a charge of 0, with one unpaired electron and 77% of the atoms' spin on one O, it has 5 O at 2.28 to 2.68 Å, where Ga had 4 O at 1.83 to 1.86 Å, and lies 0.5 Å off the site, and one O atom has moved 0.8 Å away from the defect's site.", "With self-interaction taken out, the study in r²SCAN traps a hole 2.08 eV from the valence-band top, at a charge of 0. Methods can differ by half an eV or more on such a carrier, even on one structure.", "At a charge of +1, r²SCAN's own state would be stable. It is left out, since this method can't put a further hole's energy on the same footing as the trapped first one's, so the defect may well turn positive.", "HSE06 often makes so wide a gap too narrow, by a few tenths of an eV or, in the widest, by over 2 eV, so levels may lie further from one edge or both than is given, and one just inside the true gap may be missed.", "The remaining notes are on the crystal's structure and ground state.", "The crystal lies 7 meV per atom above another structure of this formula, one from the Materials Project in space group P2_1/c."]}, "run_times": {"this_property": ["Our DFT code, r²SCAN single point (28 atoms, 24 k-points): 35 s on 4 vCPUs (Intel Xeon).", "Our DFT code, HSE06 single point (28 atoms, 16 k-points): 3.2 min on 16 vCPUs (Intel Xeon).", "Our DFT code, r²SCAN single point with band energies (28 atoms, 54 k-points, bands at 4 k-points): 11 s on 16 vCPUs (AMD EPYC).", "Our DFT code, r²SCAN DFPT Γ-point phonons, permittivity and Born charges with their ground state (28 atoms, 24 k-points, further k-points of its own for the field's response): 6.7 min on 16 vCPUs (Intel Xeon).", "pydefect, finite-size charge corrections, 22 runs: 1 to 4 s each on 4 vCPUs, summing to 54 s.", "Its runs, timed or not, include those on the perfect crystal, and the semilocal search for the defect's structures."]}}